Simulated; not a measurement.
{"formula": "C30H28Co2N6O10", "space_group": "P-1", "property": "magnetic ground state among collinear orders", "method": {"name": "r²SCAN+rVV10", "program": "dft", "known_error": "On insulators without a U in our tests, it told rightly whether a magnet has a net moment or is an antiferromagnet in 124 of 135, missed measured ordered moments by 0.4 μB on average, and gave an order to 9 of 22 that really have none. Its competing phases and elements may have used any of our builds. Put on one zero, their energies agreed within 0.13 meV per atom in nine of ten, but about one magnetic run in fifty ended in another state."}, "notes": ["The formula unit of a net moment is CoC₁₅O₅N₃H₁₄.", "The moments are spins alone, and a site's is that within a sphere whose radius is about 0.4 of its atom's shortest bond.", "A label such as O1 counts that element's sites, in the structure's order.", "Without a U, the gap in r²SCAN+rVV10 of a compound with moments on an open d shell can be several times too narrow."], "caution": "Some of these results are doubtful; see the notes after them.", "values": {"magnetic_order": "antiferromagnetic", "kind_of_order_is_decided_in_this_method": false, "net_moment_μB_per_formula_unit": 0.0, "site_moments_μB": {"Co": [2.54, -2.54], "O1": [0.03, -0.03], "O3": [0.04, -0.04], "O5": [0.03, -0.03]}, "list_of_orders": [{"order": "spins opposed in none of the Co–Co pairs at 5.62 Å, all at 6.49 Å, none at 7.17 Å and all at 7.60 Å", "energy_meV_per_magnetic_atom": -0.3}, {"order": "spins opposed in none of the Co–Co pairs at 5.62 Å, all at 6.49 Å, none at 7.17 Å and none at 7.60 Å", "energy_meV_per_magnetic_atom": -0.3}, {"order": "spins opposed in none of the Co–Co pairs at 5.62 Å, all at 6.49 Å, all at 7.17 Å and all at 7.60 Å", "energy_meV_per_magnetic_atom": -0.3}, {"order": "the ground state's order (spins opposed in all of the Co–Co pairs at 5.62 Å, none at 6.49 Å, all at 7.17 Å and all at 7.60 Å)", "energy_meV_per_magnetic_atom": -0.3}, {"order": "parallel spins", "energy_meV_per_magnetic_atom": 0}]}, "structure": {"cell": {"a": 6.49, "b": 10.105, "c": 12.09, "alpha": 108.7, "beta": 102.52, "gamma": 100.74}, "sites": [["N", "2i", 0.1379, 0.4656, 0.3458], ["N", "2i", 0.1712, 0.745, 0.0346], ["N", "2i", 0.3257, 0.6424, 0.5219], ["H", "2i", -0.0223, 0.168, 0.7819], ["H", "2i", 0.0794, 0.6762, 0.0634], ["H", "2i", 0.0969, 0.295, 0.4139], ["H", "2i", 0.1292, 0.8406, 0.0572], ["H", "2i", 0.2453, 0.6835, 0.3565], ["H", "2i", 0.2008, 0.9746, 0.5946], ["H", "2i", 0.2314, 0.2049, 0.1317], ["H", "2i", 0.2431, 0.1517, 0.4951], ["H", "2i", 0.3355, 0.5184, 0.6365], ["H", "2i", 0.3547, 0.8155, 0.6806], ["H", "2i", 0.3982, 0.3537, 0.147], ["H", "2i", 0.3628, 0.5559, 0.0957], ["H", "2i", 0.3951, 0.2182, 0.3377], ["H", "2i", 0.482, 0.986, 0.0912], ["Co", "2i", 0.032, 0.6428, 0.8368], ["C", "2i", 0.0762, 0.9422, 0.8348], ["C", "2i", 0.1527, 0.1857, 0.8175], ["C", "2i", 0.1667, 0.4089, 0.4351], ["C", "2i", 0.2081, 0.4411, 0.8347], ["C", "2i", 0.2358, 0.607, 0.4011], ["C", "2i", 0.2317, 0.077, 0.8433], ["C", "2i", 0.2838, 0.5174, 0.5452], ["C", "2i", 0.2985, 0.3183, 0.8405], ["C", "2i", 0.3315, 0.9848, 0.5525], ["C", "2i", 0.3552, 0.0845, 0.4962], ["C", "2i", 0.3967, 0.7695, 0.09], ["C", "2i", 0.446, 0.7879, 0.6143], ["C", "2i", 0.4567, 0.0987, 0.888], ["C", "2i", 0.4762, 0.8992, 0.5571], ["C", "2i", 0.4759, 0.6598, 0.1153], ["O", "2i", 0.0169, 0.4361, 0.8465], ["O", "2i", 0.1108, 0.0524, 0.1547], ["O", "2i", 0.1502, 0.8318, 0.8209], ["O", "2i", 0.2441, 0.2976, 0.119], ["O", "2i", 0.3161, 0.5521, 0.8241]], "relaxed_in": "r²SCAN+rVV10", "starting_structure": "a measured one from the Crystallography Open Database"}, "ground_state": {"method": "r²SCAN+rVV10", "program": "dft", "energy_above_hull_meV_per_atom": 167}, "notes_on_the_results": {"notes": ["By their coarse meshes of k-points, the list's energies can be several meV off.", "The lowest orders that were compared lie within 1 meV per magnetic atom of each other, so in this method the crystal would order only below about 10 K, if at all, unless other pairs of spins couple more strongly.", "The magnetic order is undecided, since the lowest states are too close to rank with confidence. One of them has a net moment of 3.0 μB per formula unit, and the values are for another. Spins are opposed in all of the Co–Co pairs at 5.62 Å and in none at 6.49 Å. The spins form alternating (001) layers, 3.6 to 7.4 Å apart.", "This is the lowest state found from 17 collinear starts. The list's distances and energies, per Co, are from rougher runs with fewer k-points, on the structure relaxed from parallel spins. With the full k-points, and relaxed only where that promised a gain, this state lies 0.3 meV per Co below parallel spins. Relaxing this order promised next to no gain, so its structure is the one to which the parallel start relaxed. The list leaves out further states, from −0.3 up."]}}